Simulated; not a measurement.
{"formula": "ZrTi4N6", "space_group": "Cmcm", "property": "Bader charges", "method": {"name": "r²SCAN, with Bader's analysis of the density", "program": "our DFT code", "known_error": "In our tests on over 100 crystals, our DFT code's and VASP's mean charges of an element differed by 0.01 e in the median, and by about 0.3 e at most, in perchlorates, where our DFT code's match a calculation with all the electrons."}, "notes": ["Sites are numbered by element in the order of the structure's list, and are given only where an element's atoms differ by 0.05 e or more.", "A Bader charge is not an oxidation state: in a salt it's usually smaller, and in an alloy it also counts how the atoms share the space.", "Our own script averages the atoms' charges, and gives any maximum of the density on a bond between two like atoms of a non-metal or metalloid to those atoms.", "Electrons between the atoms, as in an electride, count as an atom's unless the density has a maximum there."], "structure": {"cell": {"a": 2.974, "b": 9.845, "c": 15.167}, "sites": [["Zr", "4c", 0, 0.1503, 0.25], ["Ti", "8f", 0, 0.1025, 0.6331], ["Ti", "8f", 0, 0.3655, 0.5462], ["N", "4a", 0, 0, 0], ["N", "4c", 0, 0.8118, 0.25], ["N", "8f", 0, 0.2689, 0.0852], ["N", "8f", 0, 0.46, 0.6626]], "relaxed_in": "r²SCAN", "starting_structure": "a calculated one from the Alexandria database"}, "values": {"mean_charges_e": {"Zr": 2.32, "Ti": 1.97, "N": -1.7}, "charges_of_unlike_sites_e": {"N1": -1.77, "N2": -1.6, "N3": -1.74, "N4": -1.67}, "mean_basin_volumes_Å3": {"Zr": 10.4, "Ti": 7.5, "N": 11.8}}, "ground_state": {"method": "r²SCAN", "program": "our DFT code", "energy_above_hull_meV_per_atom": 0, "magnetic_order": "none"}, "run_times": {"this_property": ["Our DFT code, r²SCAN single point with Bader charges (22 atoms, 480 k-points): 16 s on 16 vCPUs (AMD EPYC)."]}}